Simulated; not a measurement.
{"formula": "WRuIr2", "space_group": "Cmcm", "property": "Mössbauer parameters", "of": {"nucleus": "193Ir"}, "method": {"name": "r²SCAN", "program": "dft", "known_error": "These runs use's own PAW data, which differ from the ground state's."}, "notes": ["Spin–orbit coupling is left out, which can move the gradients at and beside W and Ir. In our tests it moved some heavy elements' by next to nothing, and Bi's in Bi₂Se₃ by over half."], "caution": "The crystal's structure or ground state is in some doubt; see the notes after the results.", "structure": {"cell": {"a": 5.468, "b": 9.55, "c": 4.373}, "sites": [["W", "4c", 0, 0.1685, 0.25], ["Ru", "4c", 0, 0.6661, 0.25], ["Ir", "8g", 0.2484, 0.4163, 0.25]], "relaxed_in": "r²SCAN", "starting_structure": "a guess, made by putting other elements into another crystal's structure, and relaxing or resizing it with learned potentials"}, "values": {"sites": {"Ir": {"isomer_shift_mm_per_s": 0.8, "quadrupole_splitting_mm_per_s": -1.29, "Vzz_1e21_V_per_m2": -8.25, "asymmetry": 0.32, "Vzz_axis": "along c"}}}, "ground_state": {"method": "r²SCAN", "program": "dft", "energy_above_hull_meV_per_atom": 0, "magnetic_order": "none"}, "notes_on_the_results": {"notes": ["The parameters are for atoms at rest. Velocities are for the γ ray of 73 keV. The splitting has the sign of eQVzz, for the ground level's tabulated quadrupole moment Q of +751 mb (Stone, IAEA, INDC(NDS)-0833, 2021).", "By Löwdin's projections in the DFT code, Ir's d orbitals hold 7.84 electrons, and dxy + dx²−y² − (dxz + dyz)/2 − dz² is +0.01, with z along the axis of Vzz. These counts move charge from anions to cations, so they compare only between sites with like neighbours, and to about 0.03 electron. A positive imbalance makes Vzz more positive, but uneven p orbitals, which aren't counted, often outweigh it.", "The isomer shift is against Ir metal, from the density at the nucleus by a straight line that is fitted to the measured shifts of 7 sites. So few sites make the known error itself unsure, and five of them are complex ions, which we calculated in salts of our own choice.", "The remaining notes are on the crystal's structure and ground state.", "Learned potentials relaxed some other structures of this formula and put them higher, and DFT didn't calculate them, so one may still be lower."]}, "run_times": {"this_property": ["r²SCAN single point with electric field gradients (8 atoms, 3,510 k-points): 3.5 min on 4 vCPUs (Intel Xeon).", "r²SCAN single point with electric field gradients on a coarser k-mesh as a check (8 atoms, 1,728 k-points): 2.1 min on 4 vCPUs (Intel Xeon).", "r²SCAN single point (8 atoms, 891 k-points): 36 s on 4 vCPUs (AMD EPYC).", "Together these used 25 vCPU-minutes."]}}